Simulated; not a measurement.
{"formula": "PdPaI6", "space_group": "C2/m", "property": "effective masses", "method": {"name": "r²SCAN+rVV10 without spin–orbit coupling or phonons, as the bare bands' conductivity masses, averaged over each edge's carriers at 300 K", "program": "The DFT code and BoltzTraP2 26.3.1", "known_error": "We have no test on magnets or on f bands, whose masses depend strongly on the functional."}, "notes": ["A carrier's mass is the harmonic mean over directions.", "The distance to the next band is the least at one k-point, among the states within 0.1 eV of the edge.", "The moments are held in their order, which a real crystal may have lost at 300 K. Another order, even of nearly the same energy, can halve or double a heavy mass.", "Values are capped at 50 mₑ. A heavier mass is only rough, and the interpolation's noise can make it far too light.", "In reality an actinide's 5f bands are much changed by spin–orbit coupling and by correlation, which are left out, so the figures for any edge that is made of them are only a rough guide.", "The remaining notes are on the crystal's structure and ground state.", "Few compounds of Pa have been made, so a missing competing phase is likelier than usual.", "Without a U, the gap in r²SCAN+rVV10 of a compound with moments on an open d shell can be several times too narrow.", "r²SCAN+rVV10 can choose the wrong magnetic order, or give one to a crystal that really has none."], "caution": "Some of these results are doubtful; see the notes after them.", "structure": {"cell": {"a": 7.4, "b": 12.458, "c": 7.88, "beta": 121.78}, "sites": [["Pd", "2a", 0, 0, 0], ["Pa", "2c", 0, 0, 0.5], ["I", "4i", 0.4626, 0, 0.7323], ["I", "8j", 0.0045, 0.1669, 0.2351]], "relaxed_in": "r²SCAN+rVV10", "starting_structure": "a calculated one from the Alexandria database"}, "values": {"electron_mass_mₑ": 0.78, "electron_masses_by_direction_mₑ": {"along c": 0.27, "along b": 10, "normal to the bc plane": "over 50"}, "electron_density_of_states_mass_mₑ": 6.1, "effective_density_of_conduction_states_at_300_K_per_cm3": 3.7e+20, "distance_to_the_next_conduction_band_of_its_spin_eV": 0.22, "hole_mass_mₑ": 1.1, "hole_masses_by_direction_mₑ": {"at 2° from c": 0.39, "along b": 4.4, "at 2° from the normal to the bc plane": 39}, "hole_density_of_states_mass_mₑ": 2.9, "effective_density_of_valence_states_at_300_K_per_cm3": 1.3e+20, "distance_to_the_next_valence_band_of_its_spin_eV": 0.4}, "ground_state": {"method": "r²SCAN+rVV10", "program": "dft", "energy_above_hull_meV_per_atom": 37, "magnetic_order": "antiferromagnetic"}, "notes_on_the_results": {"notes": ["Electrons: 0.27 mₑ along c, 10.2 along b and 73 normal to the bc plane, with a harmonic mean of 0.78. Their density-of-states mass, with all bands and valleys, is 6.05 mₑ. At the edge's own wavevector, the next band of its spin lies 0.34 eV higher. Among the states within 0.1 eV of the edge, that vertical distance falls to about 0.22 eV.", "The gap of these bands, 0.44 eV, is well under HSE06's, 1.31, so a light band's mass is probably too light.", "The magnetic cell is twice as large as the crystal's primitive cell. That folds the bands, so the next band can be the same one, brought from another wavevector.", "The remaining notes are on the crystal's structure and ground state.", "The crystal's relaxation moved far from the starting structure.", "The ground state's band edges weren't searched for again with spin–orbit coupling, so its gap with that may be too wide."]}, "run_times": {"this_property": ["r²SCAN+rVV10 single point with band energies, 6 runs (16 atoms, 60 k-points, spin-polarised): from 59 s (bands at 34 k-points) to 6.3 min (bands at 320 k-points) on 16 vCPUs (Intel Xeon), summing to 25 min.", "BoltzTraP2, band interpolation and Boltzmann transport (16 atoms, 14 bands, 782 irreducible k-points): 25 s on 4 vCPUs (AMD EPYC).", "Together these used 6.8 vCPU-hours."]}}